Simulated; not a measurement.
{"formula": "PbTaSe2", "space_group": "P-6m2", "property": "sound speeds, the Debye temperature, and rough estimates of the thermal conductivity", "method": {"name": "Christoffel's equation for sound, starting from the crystal as relaxed in vdW-DF2", "program": "VASP 6.6.1", "run_in": "vdW-DF2", "by_quantity": ["Debye temperature, longitudinal speed of sound, transverse speed of sound: vdW-DF2, from the elastic constants"], "in_general": "The elastic constants, from strained cells in the ground state's own method, give the speeds and the Debye temperature. Cahill's model gives the conductivity of a glass, and Slack's formula a rough one for the crystal, with no scattering calculated and the anharmonicity guessed from Poisson's ratio. In our test on 51 measured crystals, with r²SCAN's elastic constants, Slack's was typically off by a factor of 2.6, either way. The ground state's own program gives the stresses. Our own scripts fit the elastic constants to them, and apply the published formulas."}, "structure": {"cell": {"a": 3.602, "c": 9.762}, "sites": [["Pb", "1a", 0, 0, 0], ["Ta", "1d", "1/3", "2/3", 0.5], ["Se", "2g", 0, 0, 0.3277]], "relaxed_in": "vdW-DF2", "starting_structure": "a measured one from the Crystallography Open Database"}, "values": {"longitudinal_sound_speed_of_a_polycrystal_in_km/s": 3.06, "shear_sound_speed_of_a_polycrystal_in_km/s": 1.58, "Debye_mean_of_the_sound_speeds_in_km/s": 1.68, "highest_sound_speed_in_any_direction_in_km/s": 3.64, "lowest_sound_speed_in_any_direction_in_km/s": 0.98, "acoustic_impedance_of_a_polycrystal_in_MRayl": 25.3, "Debye_temperature_from_the_elastic_constants_in_K": 166, "least_lattice_thermal_conductivity_at_300_K_by_Cahill's_model_in_W/(m_K)": 0.37, "lattice_thermal_conductivity_at_300_K_by_Slack's_formula_in_W/(m_K)": null}, "notes_on_the_results": {"notes": ["Sound, from the elastic constants by VASP's vdW-DF2: in a polycrystal 3.06 km/s lengthwise and 1.58 in shear, from a bulk modulus of 49.7 GPa, a shear modulus of 20.7 GPa and a density of 8.27 g/cm³. Its acoustic impedance is 25.3 MRayl.", "The three waves' speeds in km/s are 3.52, 2.03 and 0.98 along a; 3.64, 0.98 and 0.98 along c. Over all directions they range from 0.98 to 3.64.", "Debye temperature: 166 K, from a mean speed of 1.68 km/s, which is over the single crystal's directions and weights the slowest waves most.", "Cahill's model gives 0.37 W/(m K) at 300 K for the conductivity that its lattice would have as a glass, which is roughly the least that it could have.", "In vdW-DF2 it is a metal, whose electrons carry and scatter heat, so Slack's estimate is left out."]}, "run_times": {"this_calculation": ["The learned potential PET-OMat, finite-difference Hessian to precondition DFT's relaxation, 4 runs (4 atoms): 8 s each on 4 vCPUs (Intel Xeon), summing to 32 s.", "VASP, vdW-DF2 relaxation in a fixed cell for the elastic constants, 4 runs (4 atoms, 3,200 k-points): from 4.3 min to 32 min (both of those: 3 steps) on 16 vCPUs (AMD EPYC), summing to 67 min.", "Together these used 18 vCPU-hours."]}}